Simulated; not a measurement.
{"formula": "BaAuN", "space_group": "C2/m", "property": "electric field gradients and quadrupole couplings", "method": {"name": "r²SCAN+rVV10", "program": "our DFT code", "known_error": "These runs use our DFT code's usual PAW data, as the ground state did."}, "notes": ["The gradients are for atoms at rest. Vzz is the tensor's principal value of largest size. A coupling is the size of eQVzz/h, for the isotope's tabulated quadrupole moment Q (Stone, IAEA, INDC(NDS)-0833, 2021).", "Spin–orbit coupling is left out, which can move the gradients at and beside Au. In our tests it moved some heavy elements' by next to nothing, and Bi's in Bi₂Se₃ by over half.", "The gradients are those of the magnetic state, whose order, uneven filling of the orbitals or slight distortion can give a site a gradient or an asymmetry that the structure's symmetry forbids. Where it makes a site's atoms differ, the largest is given. An NQR line leaves out the hyperfine field of that order, which would split it."], "caution": "Some of these results are doubtful; see the notes after them.", "values": {"sites": {"Ba": {"Vzz_1e21_V_per_m2": -8.58, "asymmetry": 0.64, "isotope": "137Ba", "quadrupole_coupling_size_MHz": 49.0, "highest_NQR_line_MHz": 26.1}, "Au": {"Vzz_1e21_V_per_m2": 18.6, "asymmetry": 0.22, "Vzz_axis": "at 79° to its shortest bond (to Au)", "isotope": "197Au", "quadrupole_coupling_size_MHz": 246, "highest_NQR_line_MHz": 124}, "N": {"Vzz_1e21_V_per_m2": -1.88, "asymmetry": 0.25, "isotope": "14N", "quadrupole_coupling_size_MHz": 0.93, "highest_NQR_line_MHz": 0.756}}}, "structure": {"cell": {"a": 8.166, "b": 4.513, "c": 8.093, "beta": 106.77}, "sites": [["Ba", "4i", 0.0811, 0, 0.2909], ["Au", "4i", 0.3273, 0, 0.9677], ["N", "4i", 0.422, 0, 0.4672]], "relaxed_in": "r²SCAN+rVV10", "starting_structure": "a calculated one from the Alexandria database"}, "ground_state": {"method": "r²SCAN+rVV10", "program": "our DFT code", "energy_above_hull_meV_per_atom": 77, "magnetic_order": "antiferromagnetic"}, "repeats": [{"of": "a calculation of field gradients", "report": ["Electric field gradients at Au, by VASP in r²SCAN+rVV10, for the crystal at rest. Vzz is the tensor's principal value of largest size, in 10²¹ V/m², and η its asymmetry. C_Q is the size of eQVzz/h, for ¹⁹⁷Au, which has spin 3/2 and Q = +547 mb. Every atom is held where it was in our DFT code's calculation of the field gradients.", "Au: Vzz = +19.5 at 79° to its shortest bond (to Au) and η = 0.22, so ¹⁹⁷Au has C_Q = 258 MHz and its NQR line at 130 MHz.", "Vzz at other sites: Ba −8.18, N −1.86.", "Spin–orbit coupling is left out, which can move the gradients at and beside Au.", "The number of sites follows from the structure, which the repeat holds, so it isn't checked.", "In our repeats of about 150 crystals, VASP's gradients of over 10²¹ V/m² at Os to Hg differed in size from those of our DFT code by a median 19%, and were the larger four times in five."]}], "notes_on_the_results": {"notes": ["By Löwdin's projections in our DFT code, Au's d orbitals hold 9.74 electrons, and dxy + dx²−y² − (dxz + dyz)/2 − dz² is −0.01, with z along the axis of Vzz. These counts move charge from anions to cations, so they compare only between sites with like neighbours, and to about 0.03 electron. A positive imbalance makes Vzz more positive, but uneven p orbitals, which aren't counted, often outweigh it.", "The gradient at Au is less sure than the known error says. Those of linear gold(I) were 11 to 38% too small, and those of square-planar gold(III) up to 1.9 mm/s off, most of all where the measured one is near zero.", "At Ba and N, a coarser mesh of k-points may change the gradient by up to a quarter, or by 0.04 × 10²¹ V/m² where it is small.", "The remaining notes are on the crystal's structure and ground state.", "The crystal's relaxation began in space group P-1 with 6 atoms in the primitive cell, and ended within 0.03 Å of the higher symmetry of space group C2/m.", "Only some starts reach its moments, and DFT often gives such a metal moments that the real one lacks, so this one's may not be real.", "The ground state's bands, in r²SCAN+rVV10, touch or overlap only slightly, and that functional can close a real gap."]}, "run_times": {"this_property": ["Our DFT code, r²SCAN+rVV10 single point with electric field gradients (12 atoms, 672 k-points, spin-polarised): 52 s on 16 vCPUs (Intel Xeon).", "Our DFT code, r²SCAN+rVV10 single point with electric field gradients on a coarser k-mesh as a check (12 atoms, 300 k-points, spin-polarised): 86 s on 16 vCPUs (Intel Xeon).", "Our DFT code, r²SCAN+rVV10 single point (12 atoms, 300 k-points, spin-polarised): 57 s on 16 vCPUs (AMD EPYC).", "Together these used 52 vCPU-minutes."]}}